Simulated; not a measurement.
{"formula": "Sr2RhPaO6", "space_group": "Fm-3m", "property": "refractive index and optical absorption", "method": {"name": "r²SCAN by independent particles, moved to HSE06's gap, without excitons, local fields, phonons or spin–orbit coupling", "program": "dft", "known_error": "In our tests on 54 crystals with direct gaps over 1.2 eV, it missed the refractive index measured below the gap by 3% on average, while Abbe numbers were about a quarter too high, and absorption near the edge was often only half the measured."}, "notes": ["If p, d or f levels of Pa form a band edge, spin–orbit coupling mixes them, which can brighten a weak or forbidden transition, though not one that parity forbids. r²SCAN misplaces the f levels of Pa, so the transitions from or to them are unreliable.", "If this gap lies between the filled and the empty d levels of Rh, excitations within that shell can absorb light far below it.", "The onsets share the error of HSE06's gap. In our three tests on gaps that end in an empty f level, HSE06 without spin–orbit coupling lay 0 to 1.1 eV above the measured optical gap.", "The remaining notes are on the crystal's structure and ground state.", "Few compounds of Pa have been made, so a missing competing phase is likelier than usual.", "Where empty 5f levels set the gap, that in r²SCAN can be far narrower than a hybrid functional's, and we haven't tested it against measurement."], "caution": "Some of these results are doubtful; see the notes after them.", "values": {"refractive_index_at_long_wavelengths": 2.14, "electronic_permittivity": 4.6, "refractive_index_at_589_nm": 2.2, "abbe_number": 27, "onset_of_direct_absorption_at_1_per_μm_eV": 4.25, "onset_above_band_gap_eV": 0.32, "onset_of_direct_absorption_at_10_per_μm_eV": 4.54, "direct_absorption_at_589_nm_per_μm": 0, "efficiency_of_an_ideal_solar_cell_0.5_μm_thick_by_direct_absorption_percent": 0.0}, "structure": {"cell": {"a": 8.293}, "sites": [["Sr", "8c", 0.25, 0.25, 0.25], ["Rh", "4a", 0, 0, 0], ["Pa", "4b", 0.5, 0.5, 0.5], ["O", "24e", 0.2424, 0, 0]], "relaxed_in": "r²SCAN", "starting_structure": "a calculated one from the Alexandria database"}, "ground_state": {"method": "r²SCAN", "program": "dft", "energy_above_hull_meV_per_atom": 37, "magnetic_order": "none"}, "notes_on_the_results": {"notes": ["Every transition is moved up by 1.74 eV, which makes the least direct gap 3.96 eV, as in HSE06. The band gap in HSE06 is 3.93 eV, and without phonons nothing is absorbed between the two.", "The transition across r²SCAN's least direct gap, at X, is weak: its Kane energy 2|p|²/m is 0.02 eV, as a mean over polarisations. That is summed over the 2 transitions within about 0.03 eV of the lowest. The first transition at that point whose mean Kane energy is 1 eV or more lies 2.55 eV higher.", "Up to 11 eV, the mean ε₂, smoothed by 0.1 eV, has peaks of 3.0 at 5.0 eV, 9.7 at 6.5 eV and 6.7 at 9.4 eV.", "Spin–orbit coupling, which is left out, narrows the least direct gap by 0.07 eV, and may move the onsets by as much."]}, "run_times": {"this_property": ["HSE06 single point with band energies (10 atoms, 4×4×4 k-mesh, bands at 1 k-point): 25 s on 16 vCPUs (Intel Xeon).", "r²SCAN single point with independent-particle optics (10 atoms, 5×5×5 k-mesh, 101 bands, k·p interpolation between the k-points): 32 s on 4 vCPUs (Intel Xeon).", "r²SCAN single point with independent-particle optics (10 atoms, 5×5×5 k-mesh, 1 k-point for the optics, 42 empty bands): 15 s on 4 vCPUs (Intel Xeon).", "Together these used 9.8 vCPU-minutes."]}}